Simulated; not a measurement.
{"formula": "Ga2O3", "space_group": "C2/m", "property": "the electronic and static permittivities, Born charges and optical vibrations at Γ", "method": {"name": "the dielectric response, starting from the crystal as relaxed in PBE", "program": "our DFT code", "run_in": "PBE", "as_run": ["Our DFT code calculated the response to a field and the vibrations at Γ by perturbation theory in PBE, for the relaxed crystal. The k-mesh may be coarse for the vibrations. It wasn't refined further, since a small error in their forces would change the static permittivity by under 4%."], "by_quantity": ["birefringence: PBE, of the electrons alone, at long wavelengths; in size", "refractive index: PBE, of the electrons alone, at long wavelengths"], "in_general": "Perturbation theory gives the electronic permittivity and, except in most magnets, the Born charges. Where it can't take the ground state's functional, another stands in. Harmonic vibrations give the ions' part. Against measurements, r²SCAN's electronic permittivity was typically 5% off (HSE06's 2%), at worst 31% high or 66% low, and the top frequency 3%. Across 120 crystals, r²SCAN's static permittivity was typically 4% off below 20, and 21% above. Our DFT code gives the electrons' response and force constants. A repeat uses VASP. Our own scripts take slopes where runs give only forces or Berry phases, impose symmetry and sum rules, find the modes, and apply Gonze and Lee's formulas."}, "notes": ["Our DFT code calculated the response to a field and the vibrations at Γ by perturbation theory in PBE, for the relaxed crystal. The k-mesh may be coarse for the vibrations. It wasn't refined further, since a small error in their forces would change the static permittivity by under 4%."], "structure": {"cell": {"a": 12.455, "b": 3.083, "c": 5.877, "beta": 103.7}, "sites": [["Ga", "4i", 0.0899, 0, 0.2947], ["Ga", "4i", 0.3415, 0, 0.1858], ["O", "4i", 0.1635, 0, 0.6092], ["O", "4i", 0.1737, 0, 0.0643], ["O", "4i", 0.496, 0, 0.7567]], "relaxed_in": "PBE", "starting_structure": "a measured one from the Crystallography Open Database"}, "values": {"electronic_permittivity": 4.22, "static_permittivity": 12.3, "refractive_index": 2.054, "birefringence": 0.031, "lowest_optical_vibration_at_Γ_in_cm⁻¹": 104, "highest_vibration_at_Γ_without_the_longitudinal_shift_in_cm⁻¹": 710, "highest_vibration_at_Γ_with_the_longitudinal_shift_in_cm⁻¹": 739}, "notes_on_the_results": {"notes": ["Electronic permittivity ε∞, with the ions held: 4.25 along b, and from 4.14 to 4.27 in the plane of a and c, with a mean of 4.22. Well below the gap and above the vibrations, the mean gives a refractive index of 2.054, and the birefringence is 0.031.", "Born charges in e, as means over directions: Ga1 +2.92 (principal values +2.62, +2.91 and +3.23), Ga2 +3.30 (principal values +2.92, +3.49 and +3.51), O1 −2.04 (principal values −2.56, −2.12 and −1.42), O2 −2.19 (principal values −2.55, −2.07 and −1.97), O3 −1.99 (principal values −2.37, −2.30 and −1.32).", "Static permittivity, with the ions free and the cell held: 11.6 along b, and from 11.4 to 13.9 in the plane of a and c, with a mean of 12.3. Of the 8.09 that the ions add to the mean, 2.05 comes from the vibration at 192 cm⁻¹ (kinetic energy 84% O and 16% Ga), 1.23 from that at 395 cm⁻¹ (87% O and 13% Ga) and 1.23 from that at 277 cm⁻¹ (92% O). The lowest vibration that adds 0.1 or more is at 145 cm⁻¹ (91% Ga), and adds 0.10. The polar vibrations' mean frequency, weighted by what each adds and taken over inverse squares, is 266 cm⁻¹.", "Optical vibrations at Γ, without the longitudinal shift, run from 104 to 710 cm⁻¹, and number 27. The lowest one's kinetic energy is 91% Ga, and the highest one's 97% O. With the field that a long polar wave brings, the highest frequency in any direction is 739 cm⁻¹, and that vibration's kinetic energy is 86% O and 14% Ga."]}, "run_times": {"this_calculation": ["Our DFT code, PBE DFPT Γ-point phonons, permittivity and Born charges with their ground state (10 atoms, 135 k-points, 240-point k-mesh for the field's response in a reduced basis): 2.4 min on 16 vCPUs (Intel Xeon)."]}}